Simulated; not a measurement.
{"formula": "Sc3Co2Si3", "space_group": "Cmcm", "property": "orbital make-up of the electronic states", "method": {"name": "r²SCAN, with Löwdin's projections of the states", "program": "our DFT code", "known_error": "In our tests on 61 crystals, our DFT code and VASP agreed within 0.05 eV on a centre and 1 point on a share nine times in ten, but another choice of orbitals often changes a share by 10 to 60% of itself, and typically moves a centre by 0.1 eV, or by 0.3 for an early metal's d and 0.7 for a metal's p."}, "notes": ["Our DFT code projects the states on free atoms' orbitals, made orthogonal by Löwdin's method, and our own script averages over energy, so counts and shares are approximate.", "A shell's centre is the mean energy of the middle 80% of its filled states, over all its element's atoms, and its marks are the means around their 10% and 90% points. Its count includes its share of the bonds, so a formally empty shell has one too.", "Energies are from the Fermi level, and states are counted down to −12 eV, or −17 for Sc 3d and Si 3p. A shell may have gaps between its marks, so its centre is a mean and needn't be a level. Weight in a distant band can pull a mark far out, and the centre too.", "Densities of states are of both spins, and are converged to about 5%, except beside narrow peaks and in dips. Those at the Fermi level are averaged over about 0.1 eV, so beside a steep edge they take in its tail.", "The rest of the states lies in shells that aren't named, such as most elements' outer s, or in no orbital, as between the atoms. Most metals' empty p shells aren't projected on, so their neighbours' counts and shares take in part of that weight.", "The d shell of Sc is wide enough to take in part of the neighbours' states, so its weight in the filled states and at the Fermi level can be too high.", "The remaining notes are on the crystal's structure and ground state.", "r²SCAN puts the magnetic metals Cr, Fe and Co too low in energy beside many of their compounds, so one that has been made can seem unstable, most of all where that element is among its competing phases.", "r²SCAN can give a metal moments that are too large, or that the real one lacks, and can choose the wrong order."], "caution": "The crystal's structure or ground state is in some doubt; see the notes after the results.", "structure": {"cell": {"a": 3.945, "b": 9.818, "c": 12.857}, "sites": [["Sc", "4c", 0, 0.1399, 0.25], ["Sc", "8f", 0, 0.419, 0.1121], ["Co", "8f", 0, 0.2874, 0.5843], ["Si", "4c", 0, 0.8346, 0.25], ["Si", "8f", 0, 0.1154, 0.0403]], "relaxed_in": "r²SCAN", "starting_structure": "a calculated one from the Materials Project"}, "values": {"filled_shells": {"Sc 3d": {"electrons_per_atom": 1.9, "centre_eV": -2.11, "lower_mark_eV": -6.2, "upper_mark_eV": -0.4}, "Co 3d": {"electrons_per_atom": 8.0, "centre_eV": -2.05, "lower_mark_eV": -3.7, "upper_mark_eV": -0.8}, "Si 3p": {"electrons_per_atom": 3.2, "centre_eV": -3.18, "lower_mark_eV": -5.8, "upper_mark_eV": -1.0}}, "states_at_the_fermi_level_per_eV_per_atom": 0.4, "mean_states_per_eV_per_atom_in_ranges_from_the_fermi_level": {"−1.5 to 0 eV": 0.84, "−0.3 to 0 eV": 0.44, "0 to 0.3 eV": 0.38, "0 to 1.5 eV": 0.59}, "shares_at_the_fermi_level_percent": {"Sc 3d": 39, "Co 3d": 37, "Si 3p": 16, "the rest": 7}, "states_at_the_fermi_level_per_eV_per_atom_of_its_element": {"Sc 3d": 0.42, "Co 3d": 0.58, "Si 3p": 0.17}}, "ground_state": {"method": "r²SCAN", "program": "our DFT code", "energy_above_hull_meV_per_atom": 5, "magnetic_order": "antiferromagnetic", "kind_of_order_is_decided_in_this_method": false}, "notes_on_the_results": {"notes": ["Within 1.5 eV of the Fermi level the density of states, per eV and atom and averaged over about 0.1 eV, is highest (1.22) at −1.20 eV. Within 1.5 eV of the Fermi level it is lowest (0.36) at +0.15 eV.", "The remaining notes are on the crystal's structure and ground state.", "The magnetic order is undecided, since the lowest states are too close to rank with confidence."]}, "run_times": {"this_property": ["Our DFT code, r²SCAN single point with density of states (32 atoms, 108 k-points, 595-point k-mesh for the density of states, spin-polarised): 2.3 min on 16 vCPUs (AMD EPYC)."]}}